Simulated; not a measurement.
{"formula": "CsGaS3", "space_group": "P2_1/c", "property": "Raman spectrum", "method": {"name": "harmonic modes at Γ, from force constants by displacements in r²SCAN+rVV10, and Born charges and Raman tensors by perturbation theory in r²SCAN, with Placzek's formula for a powder's areas at 532 nm and 300 K, off resonance", "program": "The DFT code, with our own scripts for the modes, their symmetries and their areas", "known_error": "In our tests on 40 insulators, half of 110 measured Raman lines were met within 1.4%, and nine in ten within 7%; the line of largest area was the one that is measured strongest in 8 of 10 crystals (whose spectra we took from memory), and no efficiency was set against a measured one."}, "notes": ["Strongest means of largest area. Widths aren't calculated, and a narrow line may stand taller.", "Only a few kinds of bond are examined in naming a mode's motion, so it may also stretch others.", "The remaining notes are on the crystal's structure and ground state.", "The gap in r²SCAN+rVV10 is typically 20 to 30% too narrow, by our tests."], "caution": "Some of these results are doubtful; see the notes after them.", "values": {"lines_allowed_by_symmetry": 30, "strongest_line_cm-1": 319, "strongest_line_percent_of_area": 28, "strongest_line_efficiency_1e-9_per_cm_per_sr": 350, "total_efficiency_1e-9_per_cm_per_sr": 1300, "lines": [{"frequency_cm-1": 33, "symmetry": "Ag", "area_percent_of_strongest": null, "kinetic_energy_and_motion": "S 51%, Ga 43%"}, {"frequency_cm-1": 38, "symmetry": "Ag", "area_percent_of_strongest": null, "kinetic_energy_and_motion": "Cs 83%"}, {"frequency_cm-1": 40, "symmetry": "Bg", "area_percent_of_strongest": null, "kinetic_energy_and_motion": "Cs 97%"}, {"frequency_cm-1": 40, "symmetry": "Ag", "area_percent_of_strongest": null, "kinetic_energy_and_motion": "Cs 59%, S 22%, Ga 20%"}, {"frequency_cm-1": 45, "symmetry": "Bg", "area_percent_of_strongest": null, "kinetic_energy_and_motion": "Cs 89%"}, {"frequency_cm-1": 53, "symmetry": "Ag", "area_percent_of_strongest": 5, "kinetic_energy_and_motion": "Cs 85%"}, {"frequency_cm-1": 60, "symmetry": "Bg", "area_percent_of_strongest": "<1", "kinetic_energy_and_motion": "Cs 95%"}, {"frequency_cm-1": 71, "symmetry": "Bg", "area_percent_of_strongest": 6, "kinetic_energy_and_motion": "S 51%, Ga 45%"}, {"frequency_cm-1": 72, "symmetry": "Bg", "area_percent_of_strongest": 8, "kinetic_energy_and_motion": "S 83%"}, {"frequency_cm-1": 73, "symmetry": "Ag", "area_percent_of_strongest": "<1", "kinetic_energy_and_motion": "Cs 61%, S 23%, Ga 16%"}, {"frequency_cm-1": 94, "symmetry": "Bg", "area_percent_of_strongest": 2, "kinetic_energy_and_motion": "S 65%, Ga 25%"}, {"frequency_cm-1": 102, "symmetry": "Ag", "area_percent_of_strongest": 7, "kinetic_energy_and_motion": "Ga 53%, S 47%"}, {"frequency_cm-1": 129, "symmetry": "Ag", "area_percent_of_strongest": 10, "kinetic_energy_and_motion": "S 92%"}, {"frequency_cm-1": 138, "symmetry": "Bg", "area_percent_of_strongest": 13, "kinetic_energy_and_motion": "S 59%, Ga 40%"}, {"frequency_cm-1": 141, "symmetry": "Ag", "area_percent_of_strongest": 4, "kinetic_energy_and_motion": "S 83%, Ga 16%"}, {"frequency_cm-1": 158, "symmetry": "Bg", "area_percent_of_strongest": 7, "kinetic_energy_and_motion": "S 95%"}, {"frequency_cm-1": 164, "symmetry": "Ag", "area_percent_of_strongest": 8, "kinetic_energy_and_motion": "S 86%"}, {"frequency_cm-1": 180, "symmetry": "Bg", "area_percent_of_strongest": 4, "kinetic_energy_and_motion": "S 87%"}, {"frequency_cm-1": 181, "symmetry": "Ag", "area_percent_of_strongest": 12, "kinetic_energy_and_motion": "S 71%, Ga 28%"}, {"frequency_cm-1": 187, "symmetry": "Bg", "area_percent_of_strongest": 22, "kinetic_energy_and_motion": "Ga 57%, S 43%"}, {"frequency_cm-1": 312, "symmetry": "Ag", "area_percent_of_strongest": 78, "kinetic_energy_and_motion": "S 81%, Ga 19%"}, {"frequency_cm-1": 319, "symmetry": "Ag", "area_percent_of_strongest": 100, "kinetic_energy_and_motion": "S 87%"}, {"frequency_cm-1": 321, "symmetry": "Bg", "area_percent_of_strongest": 1, "kinetic_energy_and_motion": "S 93%"}, {"frequency_cm-1": 334, "symmetry": "Bg", "area_percent_of_strongest": 8, "kinetic_energy_and_motion": "S 78%, Ga 22%"}, {"frequency_cm-1": 338, "symmetry": "Ag", "area_percent_of_strongest": 16, "kinetic_energy_and_motion": "S 78%, Ga 22%"}, {"frequency_cm-1": 355, "symmetry": "Bg", "area_percent_of_strongest": 8, "kinetic_energy_and_motion": "S 67%, Ga 33%"}, {"frequency_cm-1": 361, "symmetry": "Ag", "area_percent_of_strongest": 5, "kinetic_energy_and_motion": "S 61%, Ga 39%"}, {"frequency_cm-1": 376, "symmetry": "Bg", "area_percent_of_strongest": 4, "kinetic_energy_and_motion": "S 66%, Ga 34%"}, {"frequency_cm-1": 488, "symmetry": "Ag", "area_percent_of_strongest": 19, "kinetic_energy_and_motion": "S 100%; stretches S–S"}, {"frequency_cm-1": 490, "symmetry": "Bg", "area_percent_of_strongest": 5, "kinetic_energy_and_motion": "S 100%; stretches S–S"}], "optical_modes_by_where_symmetry_allows_them": {"Raman": "15Ag + 15Bg", "infrared": "14Au + 13Bu"}, "mean_electronic_permittivity": 3.9}, "structure": {"cell": {"a": 7.489, "b": 12.443, "c": 6.373, "beta": 107.95}, "sites": [["Cs", "4e", 0.2444, 0.0829, 0.2112], ["Ga", "4e", 0.3136, 0.7278, 0.3623], ["S", "4e", 0.0554, 0.6733, 0.8678], ["S", "4e", 0.1977, 0.5818, 0.1453], ["S", "4e", 0.4882, 0.6724, 0.6992]], "relaxed_in": "r²SCAN+rVV10", "starting_structure": "a calculated one from the Materials Project"}, "ground_state": {"method": "r²SCAN+rVV10", "program": "dft", "energy_above_hull_meV_per_atom": 13, "magnetic_order": "none"}, "notes_on_the_results": {"notes": ["Its lines under 50 cm⁻¹ aren't counted among the strongest, in the shares or in the efficiencies. They lie close to the laser's own line, and their areas go nearly as the inverse square of an unsure frequency. As calculated, and in percent of the strongest line above 50 cm⁻¹, those areas are under 1 at 33, 3 at 38, 2 at 40, 1 at 40 and 4 at 45 cm⁻¹.", "The line at 312 cm⁻¹ is 78% as strong as the strongest, so the calculation's error could make them change places.", "In the vibration at 319 cm⁻¹, with the largest move of an atom taken as 0.1 Å, the first-order changes of length include −0.02 to +0.13 Å for Ga–S (2.25 to 2.30 Å long, and changing most at 2.27) and −0.09 to +0.01 Å for Cs–S (3.55 to 4.15 Å long, and changing most at 3.91).", "For the three strongest lines above 50 cm⁻¹, the sites with at least 15% of the kinetic energy are: S3 (62%) and S1 (17%) in the Ag line at 319 cm⁻¹; S3 (44%), S1 (25%) and Ga (19%) in the Ag line at 312 cm⁻¹; Ga (57%) and S3 (22%) in the Bg line at 187 cm⁻¹. An element's sites are numbered in the structure's order.", "With a least direct gap of only 2.91 eV in r²SCAN+rVV10, the Raman strengths are rough, and in our test a gap of 1.2 eV gave ZnO the wrong strongest line. They grow fast as a gap narrows, so any error in the gap shows in them, and a laser of 2.33 eV that is near the real gap, or above it, gives other strengths, by resonance.", "A separate calculation of its harmonic spectrum, by frozen waves, found no imaginary mode at its own wavevectors."]}, "run_times": {"this_property": ["r²SCAN+rVV10 finite-difference Γ-point phonons with their ground state (20 atoms, 40 k-points): 2.9 min on 16 vCPUs (AMD EPYC).", "r²SCAN DFPT permittivity and Born charges with their ground state (20 atoms, 40 k-points, further k-points of its own for the field's response): 30 s on 16 vCPUs (AMD EPYC).", "r²SCAN DFPT Raman tensors and χ⁽²⁾ with their ground state (20 atoms, 24 k-points, further k-points of its own for the field's response): 3.9 min on 16 vCPUs (Intel Xeon).", "Together these used 1.9 vCPU-hours."]}}